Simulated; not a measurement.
{"formula": "Y5PdAu4", "space_group": "P4/mmm", "property": "electric field gradients and quadrupole couplings", "method": {"name": "r²SCAN", "program": "our DFT code", "known_error": "In our tests on 74 crystals, 83 quadrupole couplings of various elements lay typically 10% from the measured ones, and within 25% four times in five, though small ones can be far off."}, "notes": ["The gradients are for atoms at rest. Vzz is the tensor's principal value of largest size. A coupling is the size of eQVzz/h, for the isotope's tabulated quadrupole moment Q (Stone, IAEA, INDC(NDS)-0833, 2021). A site's number counts its element's sites in the structure's order. The gradients are calculated with harder PAW data than usual, which can change the gradients at elements other than Au by about a tenth.", "Spin–orbit coupling is left out, which can move the gradients at and beside Au. In our tests it moved some heavy elements' by next to nothing, and Bi's in Bi₂Se₃ by over half.", "The gradient at Pd is what is left of large parts that cancel. In our repeats of gradients over 0.3 × 10²¹ V/m² that passed our other checks, our DFT code's and VASP's sizes differed by over a quarter at 3 of 36 sites of Pd and 12 of 55 of Pt."], "caution": "Some of these results are doubtful; see the notes after them.", "values": {"sites": {"Y1": {"Vzz_1e21_V_per_m2": null}, "Y2": {"Vzz_1e21_V_per_m2": -0.36, "asymmetry": 0.0}, "Y3": {"Vzz_1e21_V_per_m2": 0.45, "asymmetry": 0.0}, "Pd": {"Vzz_1e21_V_per_m2": -0.42, "asymmetry": 0.0, "isotope": "105Pd", "quadrupole_coupling_size_MHz": 6.77, "highest_NQR_line_MHz": 2.03}}}, "structure": {"cell": {"a": 3.563, "c": 17.9}, "sites": [["Y", "1a", 0, 0, 0], ["Y", "2g", 0, 0, 0.2016], ["Y", "2g", 0, 0, 0.4035], ["Pd", "1d", 0.5, 0.5, 0.5], ["Au", "2h", 0.5, 0.5, 0.1008], ["Au", "2h", 0.5, 0.5, 0.3035]], "relaxed_in": "r²SCAN", "starting_structure": "a calculated one from the Alexandria database"}, "ground_state": {"method": "r²SCAN", "program": "our DFT code", "energy_above_hull_meV_per_atom": 45, "magnetic_order": "none"}, "notes_on_the_results": {"notes": ["In 10²¹ V/m², Vzz comes out as +0.09 (asymmetry 0.00) at Y1. That isn't given as a value, since it changes much with the k-points.", "At Au1, a coarser mesh of k-points changes the gradient by 6%.", "At Au2, a coarser mesh of k-points changes the gradient by 25%.", "By Löwdin's projections, Au1's d orbitals hold 9.60 electrons, and dxy + dx²−y² − (dxz + dyz)/2 − dz² is 0.00, with z along the axis of Vzz; Au2's d orbitals hold 9.60 electrons, and dxy + dx²−y² − (dxz + dyz)/2 − dz² is 0.00, with z along the axis of Vzz. These counts move charge from anions to cations, so they compare only between sites with like neighbours, and to about 0.03 electron. A positive imbalance makes Vzz more positive, but uneven p orbitals, which aren't counted, often outweigh it.", "At Y2, Y3 and Pd, a coarser mesh of k-points may change the gradient by up to a quarter, or by 0.04 × 10²¹ V/m² where it is small."]}, "run_times": {"this_property": ["Our DFT code, r²SCAN single point with electric field gradients, 2 runs (10 atoms, 800 eV cutoff): 27 s (900 k-points) and 45 s (1,734 k-points) on 16 vCPUs (AMD EPYC).", "Our DFT code, r²SCAN single point (10 atoms, 392 k-points): 35 s on 4 vCPUs (AMD EPYC).", "Together these used 22 vCPU-minutes."]}}